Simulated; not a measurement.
{"formula": "Cd3ZnO4", "space_group": "Pmn2_1", "property": "Seebeck coefficient against doping and temperature", "of": {"carriers": "electrons"}, "method": {"name": "Boltzmann equation at a constant relaxation time, on r²SCAN's bands with spin–orbit coupling", "program": "The DFT code and BoltzTraP2 26.3.1", "known_error": "In our tests on 18 doped crystals with gaps under 1 eV in r²SCAN, it missed 76 measured coefficients by 24 μV/K in the median, and nine in ten by under 100."}, "notes": ["BoltzTraP2 interpolated the bands from 115 k-points that symmetry leaves distinct, and misses further points near the edges by about 2 meV.", "The undoped values hang on the gap, and the coefficient above all on the assumption that electrons and holes have the same relaxation time. At 300 K they hold only for a perfect crystal, since a real one's defects can outnumber so few carriers.", "Each mass is that of one parabolic band with as many electrons and the same conductivity or Seebeck coefficient. Those are of the electrons alone, and count the undoped crystal's own among them.", "The values without an axis are for grains of all orientations side by side.", "While one sign of carrier conducts, the coefficient depends on how the relaxation time changes with energy, and not on its length. The second set of values has scattering in proportion to the density of states, which in doped crystals missed measurements by more, nearly always falling short, and sometimes had the wrong sign.", "Doping only moves the Fermi level in the static crystal's bands, which is crude at 10²¹ per cm³. Phonon drag and polarons are left out, and whether the crystal can be so doped or so heated isn't calculated.", "The remaining notes are on the crystal's structure and ground state.", "The gap of an oxide of Zn, Cd, In or tetravalent Sn in r²SCAN is often half the real one."], "caution": "Some of these results are doubtful; see the notes after them.", "values": {"net_doping_per_cm3": [1e+18, 1e+19, 1e+20, 1e+21], "seebeck_coefficient_microvolt_per_K": {"300 K": [-184, -66, -25, null], "600 K": [-190, -126, -50, null], "900 K": [-141, -142, -74, null]}, "seebeck_coefficient_with_scattering_by_density_of_states_microvolt_per_K": {"300 K": [-121, -21, -3, null], "600 K": [-144, -56, -8, null], "900 K": [-104, -77, -14, null]}, "seebeck_coefficient_by_axis_microvolt_per_K": {"a": {"300 K": [-183, -65, -25, null], "600 K": [-187, -124, -49, null], "900 K": [-138, -140, -73, null]}, "b": {"300 K": [-183, -65, -25, null], "600 K": [-187, -124, -49, null], "900 K": [-136, -139, -73, null]}, "c": {"300 K": [-188, -69, -26, null], "600 K": [-198, -130, -52, null], "900 K": [-149, -148, -77, null]}}, "conductivity_over_relaxation_time_1e18_per_ohm_m_s": {"300 K": [0.28, 2.0, 11, null], "600 K": [0.52, 1.9, 11, null], "900 K": [1.6, 2.3, 11, null]}, "conductivity_over_relaxation_time_by_axis_1e18_per_ohm_m_s": {"a": {"300 K": [0.3, 2.1, 12, null], "600 K": [0.55, 2.0, 11, null], "900 K": [1.6, 2.4, 11, null]}, "b": {"300 K": [0.3, 2.1, 11, null], "600 K": [0.54, 2.0, 11, null], "900 K": [1.6, 2.4, 11, null]}, "c": {"300 K": [0.24, 1.8, 11, null], "600 K": [0.46, 1.7, 11, null], "900 K": [1.4, 2.1, 10, null]}}, "undoped_seebeck_coefficient_microvolt_per_K": {"300 K": -375, "600 K": -188, "900 K": -139}, "undoped_seebeck_coefficient_with_scattering_by_density_of_states_microvolt_per_K": {"300 K": -369, "600 K": -163, "900 K": -107}, "undoped_seebeck_coefficient_by_axis_microvolt_per_K": {"a": {"300 K": -366, "600 K": -185, "900 K": -137}, "b": {"300 K": -370, "600 K": -184, "900 K": -134}, "c": {"300 K": -391, "600 K": -199, "900 K": -147}}, "undoped_conductivity_over_relaxation_time_1e18_per_ohm_m_s": {"300 K": 0.013, "600 K": 0.42, "900 K": 1.5}, "undoped_conductivity_over_relaxation_time_by_axis_1e18_per_ohm_m_s": {"a": {"300 K": 0.015, "600 K": 0.44, "900 K": 1.6}, "b": {"300 K": 0.014, "600 K": 0.44, "900 K": 1.6}, "c": {"300 K": 0.011, "600 K": 0.37, "900 K": 1.4}}, "undoped_carriers_of_each_sign_per_cm3": {"300 K": 4.3e+16, "600 K": 1.8e+18, "900 K": 8.3e+18}, "fermi_level_above_the_conduction_band_bottom_eV": {"300 K": [0.03, 0.16, 0.48, null], "600 K": [0.02, 0.14, 0.47, null], "900 K": [0.08, 0.13, 0.46, null]}, "conductivity_mass_in_electron_masses": {"300 K": [0.1, 0.14, 0.25, null], "600 K": [0.13, 0.15, 0.26, null], "900 K": [0.17, 0.18, 0.26, null]}, "seebeck_mass_in_electron_masses": {"300 K": [0.084, 0.11, 0.18, null], "600 K": [0.1, 0.11, 0.18, null], "900 K": [0.12, 0.13, 0.18, null]}, "highest_power_factor_over_relaxation_time_1e10_W_per_m_K2_s": {"300 K": 1.0, "600 K": 3.0, "900 K": 6.0}, "doping_at_that_power_factor_per_cm3": {"300 K": 2e+18, "600 K": 2e+19, "900 K": 6e+19}, "seebeck_coefficient_at_that_power_factor_microvolt_per_K": {"300 K": -130, "600 K": -107, "900 K": -89}, "with_a_coefficient_of_at_least_100_microvolt_per_K": {"highest_power_factor_over_relaxation_time_1e10_W_per_m_K2_s": {"900 K": 6.0}, "doping_at_that_power_factor_per_cm3": {"900 K": 4e+19}, "seebeck_coefficient_at_that_power_factor_microvolt_per_K": {"900 K": -101}}, "gap_of_these_bands_eV": 0.25}, "structure": {"cell": {"a": 7.052, "b": 6.117, "c": 5.57}, "sites": [["Cd", "2a", 0, 0.1581, 0], ["Cd", "4b", 0.2477, 0.3307, 0.498], ["Zn", "2a", 0, 0.8292, 0.4963], ["O", "2a", 0, 0.1361, 0.6028], ["O", "2a", 0, 0.8259, 0.1433], ["O", "4b", 0.233, 0.6771, 0.6003]], "relaxed_in": "r²SCAN", "starting_structure": "a calculated one from the Alexandria database"}, "ground_state": {"method": "r²SCAN", "program": "dft", "energy_above_hull_meV_per_atom": 62, "magnetic_order": "none"}, "notes_on_the_results": {"notes": ["The undoped crystal's own electrons and holes change the coefficient by 10 μV/K or more up to 10¹⁸ per cm³ at 600 K and up to 10¹⁹ at 900 K, and the second set's often at heavier doping and lower temperature too. Those values hang on the gap, and on giving electrons and holes the same relaxation time. r²SCAN usually makes a gap too narrow. HSE06 gives these bands a gap of 1.29 eV.", "The bands have a gap of 0.25 eV, against a gap of 0.27 eV without spin–orbit coupling.", "Within 0.3 eV of their bottom, the conduction bands have minima at Γ (one valley).", "A null Seebeck coefficient at one doping is where the Fermi level would lie over 0.5 eV beyond the gap, which wasn't calculated.", "The highest power factor is sought among the dopings of 10¹⁷ to 10²¹ per cm³ that give the coefficient the carriers' own sign, and leave the Fermi level within 0.5 eV of the gap. At 900 K its coefficient is under 100 μV/K in size, so the carriers' own conduction of heat would leave a poor thermoelectric."]}, "run_times": {"this_property": ["r²SCAN+SOC single point with band energies, 4 runs (16 atoms, 72 k-points): from 22 s (bands at 25 k-points) to 46 s (bands at 50 k-points) on 16 vCPUs (AMD EPYC), summing to 2.1 min.", "BoltzTraP2, band interpolation and Boltzmann transport (16 atoms, 22 bands, 115 irreducible k-points): 14 s on 4 vCPUs (Intel Xeon).", "BoltzTraP2, band interpolation and search for valleys (16 atoms, 22 bands, 115 irreducible k-points): 9 s on 4 vCPUs (Intel Xeon).", "Together these used 36 vCPU-minutes."]}}